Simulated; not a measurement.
{"formula": "Cu2SnTe3", "space_group": "Imm2", "property": "orbital make-up of the electronic states", "method": {"name": "r²SCAN+rVV10, with Löwdin's projections of the states", "program": "our DFT code", "known_error": "In our tests on 61 crystals, our DFT code and VASP agreed within 0.05 eV on a centre and 1 point on a share nine times in ten, but another choice of orbitals often changes a share by 10 to 60% of itself, and typically moves a centre by 0.1 eV, or by 0.3 for an early metal's d and 0.7 for a metal's p."}, "notes": ["Our DFT code projects the states on free atoms' orbitals, made orthogonal by Löwdin's method, and our own script averages over energy, so counts and shares are approximate.", "A shell's centre is the mean energy of the middle 80% of its filled states, over all its element's atoms, and its marks are the means around their 10% and 90% points. Its count includes its share of the bonds, so a formally empty shell has one too.", "Energies are from the Fermi level, and states are counted down to −12 eV, or −17 for Sn 5s, Sn 5p, Te 5s and Te 5p. A shell may have gaps between its marks, so its centre is a mean and needn't be a level. Weight in a distant band can pull a mark far out, and the centre too.", "Densities of states are of both spins, and are converged to about 5%, except beside narrow peaks and in dips. Those at the Fermi level are averaged over about 0.1 eV, so beside a steep edge they take in its tail.", "The rest of the states lies in shells that aren't named, such as most elements' outer s, or in no orbital, as between the atoms. Most metals' empty p shells aren't projected on, so their neighbours' counts and shares take in part of that weight.", "These states are calculated without spin–orbit coupling, which would split Sn 5p and Te 5p.", "The remaining notes are on the crystal's structure and ground state.", "r²SCAN+rVV10 puts Cu's and Ag's filled d levels too high, so such a compound's gap is typically 0.6 to 1.1 eV too narrow, and can close."], "structure": {"cell": {"a": 4.337, "b": 12.916, "c": 6.045}, "sites": [["Cu", "4d", 0, 0.3297, 0], ["Sn", "2a", 0, 0, 0.0269], ["Te", "2b", 0, 0.5, 0.2202], ["Te", "4d", 0, 0.1801, 0.2776]], "relaxed_in": "r²SCAN+rVV10", "starting_structure": "a calculated one from the Materials Project"}, "values": {"filled_shells": {"Cu 3d": {"electrons_per_atom": 9.8, "centre_eV": -2.69, "lower_mark_eV": -3.9, "upper_mark_eV": -1.6}, "Sn 5s": {"electrons_per_atom": 1.5, "centre_eV": -8.41, "lower_mark_eV": -12.7, "upper_mark_eV": -4.4}, "Sn 5p": {"electrons_per_atom": 2.2, "centre_eV": null, "lower_mark_eV": null, "upper_mark_eV": -1.7}, "Te 5s": {"electrons_per_atom": 1.8, "centre_eV": -12.03, "lower_mark_eV": -12.9, "upper_mark_eV": -7.6}, "Te 5p": {"electrons_per_atom": 4.5, "centre_eV": -3.59, "lower_mark_eV": -5.9, "upper_mark_eV": -1.1}}, "states_at_the_fermi_level_per_eV_per_atom": 0.067, "mean_states_per_eV_per_atom_in_ranges_from_the_fermi_level": {"−1.5 to 0 eV": 0.5, "−0.3 to 0 eV": 0.13, "0 to 0.3 eV": 0.059, "0 to 1.5 eV": 0.24}, "shares_at_the_fermi_level_percent": {"Te 5p": 60, "Cu 3d": 24, "Sn 5s": 6, "Sn 5p": 3, "Te 5s": 2, "the rest": 4}, "states_at_the_fermi_level_per_eV_per_atom_of_its_element": {"Cu 3d": 0.049, "Sn 5s": 0.025, "Sn 5p": 0.014, "Te 5s": 0.003, "Te 5p": 0.081}}, "ground_state": {"method": "r²SCAN+rVV10", "program": "our DFT code", "energy_above_hull_meV_per_atom": 18, "magnetic_order": "none"}, "notes_on_the_results": {"notes": ["Part of Sn 5p lies far down, among the s bands, which pull its lower mark down to −12.1 eV, and can pull its centre too, which comes out at −4.85 eV, so neither is given as a value.", "Within 1.5 eV of the Fermi level the density of states, per eV and atom and averaged over about 0.1 eV, is highest (0.91) at −1.35 eV. It stays above half of that from −2.88 to −0.68 eV. Within 1.5 eV of the Fermi level it is lowest (0.005) at +1.10 eV."]}, "run_times": {"this_property": ["Our DFT code, r²SCAN+rVV10 single point with density of states (6 atoms, 9×9×9 k-mesh, 16×16×16 k-mesh for the density of states): 46 s on 16 vCPUs (AMD EPYC)."]}}